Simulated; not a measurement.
{"formula": "Tb2Au2In", "space_group": "P4/mbm", "property": "Bader charges", "method": {"name": "r²SCAN, with Bader's analysis of the density", "program": "our DFT code", "known_error": "In our tests on ten compounds of lanthanides with 4f in the core, our DFT code's charge on the lanthanide was 0.03 to 0.08 e higher than VASP's, and no other element's differed by more."}, "notes": ["A Bader charge is not an oxidation state: in a salt it's usually smaller, and in an alloy it also counts how the atoms share the space.", "Our own script averages the atoms' charges, and gives any maximum of the density on a bond between two like atoms of a non-metal or metalloid to those atoms.", "Electrons between the atoms, as in an electride, count as an atom's unless the density has a maximum there.", "The values leave out spin–orbit coupling.", "The remaining notes are on the crystal's structure and ground state.", "Tb is calculated as trivalent, with its 4f electrons held in the core, so their moment and levels are left out. Its PAW file is pslibrary's, regenerated with an added f projector that was set by agreement with VASP.", "The ground state's values with spin–orbit coupling are our DFT code's without it, plus the changes that VASP finds in r²SCAN, since our DFT code can't add it with our PAW files that hold 4f electrons in the core."], "structure": {"cell": {"a": 7.932, "c": 3.724}, "sites": [["Tb", "4g", 0.17, 0.67, 0], ["Au", "4h", 0.3718, 0.8718, 0.5], ["In", "2b", 0, 0, 0.5]], "relaxed_in": "r²SCAN", "starting_structure": "a calculated one from the Materials Project"}, "values": {"mean_charges_e": {"Tb": 1.63, "Au": -1.47, "In": -0.33}, "mean_basin_volumes_Å3": {"Tb": 17.2, "Au": 27.4, "In": 27.9}}, "ground_state": {"method": "r²SCAN", "program": "our DFT code", "energy_above_hull_meV_per_atom": 0, "magnetic_order_without_4f_moments": "none"}, "run_times": {"this_property": ["Our DFT code, r²SCAN single point with Bader charges (10 atoms, 400 k-points): 32 s on 4 vCPUs (AMD EPYC)."]}}